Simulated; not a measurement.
{"formula": "Cs2TlLuF6", "space_group": "Fm-3m", "property": "band gap", "method": {"name": "HSE06, without phonons or spin–orbit coupling, but for the values that name the coupling", "program": "dft", "known_error": "In our tests on ten halides of Tl or Pb, HSE06 without spin–orbit coupling missed the measured gap by 0.3 eV on average, either way."}, "notes": ["HSE06's band edges were sought on its k-mesh, at points where the ground state's bands lie at or near their edges, and where its own levels pointed to a narrower gap. So a place that symmetry doesn't fix is usually taken from those bands, and is only rough.", "The change that spin–orbit coupling makes to the gap is from HSE06 made self-consistent with it.", "In our tests on five halides of Tl or Pb, HSE06's gap with the coupling was 0.4 to 1.0 eV narrower than the measured one.", "Coordinates of k are in the reciprocal axes of the conventional cell."], "structure": {"cell": {"a": 9.57}, "sites": [["Cs", "8c", 0.25, 0.25, 0.25], ["Tl", "4a", 0, 0, 0], ["Lu", "4b", 0.5, 0.5, 0.5], ["F", "24e", 0.278, 0, 0]], "relaxed_in": "r²SCAN", "starting_structure": "a guess, made by putting other elements into another crystal's structure, and relaxing or resizing it with learned potentials"}, "values": {"band_gap_eV": 6.02, "gap_type": "indirect", "valence_top_at": "L", "conduction_bottom_at": "near k = (0.47, 0, 0)", "least_direct_gap_eV": 6.3, "least_direct_gap_at": "L", "band_gap_with_spin_orbit_eV": 5.76, "least_direct_gap_with_spin_orbit_eV": 5.88}, "ground_state": {"method": "r²SCAN", "program": "dft", "energy_above_hull_meV_per_atom": 8, "band_gap_eV": 5.22, "band_gap_with_spin_orbit_eV": 4.85, "magnetic_order": "none"}, "run_times": {"this_property": ["HSE06 single point with band energies, 2 runs (10 atoms): 8 s (16 k-points, bands at 3 k-points) and 11 s (3×3×3 k-mesh, bands at 4 k-points) on 16 vCPUs (AMD EPYC).", "HSE06+SOC single point with band energies (10 atoms, 16 k-points, bands at 3 k-points): 35 s on 16 vCPUs (AMD EPYC).", "Together these used 14 vCPU-minutes."]}}